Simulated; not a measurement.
{"formula": "HgCr2S4", "space_group": "Fd-3m", "property": "effective masses", "method": {"name": "r²SCAN without spin–orbit coupling or phonons, as the bare bands' conductivity masses, averaged over each edge's carriers at 300 K", "program": "The DFT code and BoltzTraP2 26.3.1", "known_error": "We have no test on magnets or on bands as narrow as its holes', whose masses depend strongly on the functional, and whose real carriers often hop as small polarons."}, "notes": ["The distance to the next band is the least at one k-point, among the states within 0.1 eV of the edge.", "A density-of-states mass is that of one band with both spins which would hold as many carriers.", "Spin–orbit coupling on its heavy atoms can change the masses markedly.", "The moments are held in their order, which a real crystal may have lost at 300 K. Another order, even of nearly the same energy, can halve or double a heavy mass.", "Coordinates of k are in the reciprocal axes of the conventional cell.", "The remaining notes are on the crystal's structure and ground state.", "r²SCAN can choose the wrong magnetic order, or give one to a crystal that really has none."], "caution": "Some of these results are doubtful; see the notes after them.", "structure": {"origin_choice": 2, "cell": {"a": 10.295}, "sites": [["Hg", "8a", 0.125, 0.125, 0.125], ["Cr", "16d", 0.5, 0.5, 0.5], ["S", "32e", 0.2658, 0.2658, 0.2658]], "relaxed_in": "r²SCAN", "starting_structure": "a calculated one from the Materials Project"}, "values": {"electron_mass_mₑ": 0.13, "electron_density_of_states_mass_mₑ": 0.076, "effective_density_of_conduction_states_at_300_K_per_cm3": 5.2e+17, "conduction_bottom_at": "Γ", "distance_to_the_next_conduction_band_of_its_spin_eV": 1.21, "distance_to_the_conduction_bottom_of_the_other_spin_eV": 0.95, "hole_mass_mₑ": 3.6, "hole_density_of_states_mass_mₑ": 8.6, "effective_density_of_valence_states_at_300_K_per_cm3": 6.3e+20, "valence_top_at": "near k = (0.22, 0.22, 0)", "distance_to_the_next_valence_band_of_its_spin_eV": 0.0, "distance_to_the_valence_top_of_the_other_spin_eV": 0.08}, "ground_state": {"method": "r²SCAN", "program": "dft", "energy_above_hull_meV_per_atom": 0, "magnetic_order": "ferromagnetic"}, "notes_on_the_results": {"notes": ["HSE06 puts the valence top at Γ, so the holes' masses may differ from these.", "The gap of these bands, 0.42 eV, is well under HSE06's, 1.01, but HSE06 can overstate the gaps of such compounds, so either may be the nearer.", "The real crystal may be a metal, without these band edges.", "The remaining notes are on the crystal's structure and ground state.", "The gap depends on the magnetic order: on the k-points of the final runs in r²SCAN, an order with opposed spins at +12.2 meV per Cr has a gap about 0.8 eV wider than the given order's.", "Without a U, the gap in r²SCAN of a compound with moments on an open d shell can be several times too narrow."]}, "run_times": {"this_property": ["r²SCAN single point with band energies, 6 runs (14 atoms, 6×6×6 k-mesh, spin-polarised): from 7 s (bands at 16 k-points) to 37 s (bands at 320 k-points) on 16 vCPUs (AMD EPYC), summing to 2.1 min.", "r²SCAN single point with band energies (14 atoms, 6×6×6 k-mesh, bands at 1 k-point, spin-polarised): 18 s on 4 vCPUs (AMD EPYC).", "BoltzTraP2, band interpolation and Boltzmann transport (14 atoms, 8 bands, 351 irreducible k-points): 10 s on 4 vCPUs (Intel Xeon).", "Together these used 36 vCPU-minutes."]}}